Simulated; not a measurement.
{"formula": "Er3Al2", "space_group": "P4_2/mnm", "property": "electric field gradients and quadrupole couplings", "method": {"name": "r²SCAN", "program": "our DFT code", "known_error": "These runs use our DFT code's usual PAW data, as the ground state did."}, "notes": ["The gradients are for atoms at rest. Vzz is the tensor's principal value of largest size. A coupling is the size of eQVzz/h, for the isotope's tabulated quadrupole moment Q (Stone, IAEA, INDC(NDS)-0833, 2021). A site's number counts its element's sites in the structure's order.", "The gradients are those of the magnetic state, whose order, uneven filling of the orbitals or slight distortion can give a site a gradient or an asymmetry that the structure's symmetry forbids. Where it makes a site's atoms differ, the largest is given. An NQR line leaves out the hyperfine field of that order, which would split it.", "In our tests on five metals of lanthanides with 4f in the core, each relaxed in both codes, our DFT code's and VASP's gradients at atoms other than the lanthanide and Pt differed by up to a quarter, and small ones and their asymmetries by more.", "Any hyperfine field from the 4f moments of Er is left out.", "The remaining notes are on the crystal's structure and ground state.", "Er is calculated as trivalent, with its 4f electrons held in the core, so their moment and levels are left out. Its PAW file is pslibrary's, regenerated with an added f projector that was set by agreement with VASP."], "caution": "The crystal's structure or ground state is in some doubt; see the notes after the results.", "structure": {"cell": {"a": 8.119, "c": 7.536}, "sites": [["Er", "4d", 0, 0.5, 0.25], ["Er", "4f", 0.1515, 0.1515, 0], ["Er", "4g", 0.2986, 0.7014, 0], ["Al", "8j", 0.381, 0.381, 0.1976]], "relaxed_in": "r²SCAN", "starting_structure": "a calculated one from the Materials Project"}, "values": {"sites": {"Er1": {"Vzz_1e21_V_per_m2": null}, "Er2": {"Vzz_1e21_V_per_m2": null}, "Er3": {"Vzz_1e21_V_per_m2": null}, "Al": {"Vzz_1e21_V_per_m2": 1.44, "asymmetry": 0.6, "Vzz_axis": "along c (towards a neighbouring Al)", "isotope": "27Al", "quadrupole_coupling_size_MHz": 5.12, "highest_NQR_line_MHz": 1.45}}}, "ground_state": {"method": "r²SCAN", "program": "our DFT code", "energy_above_hull_meV_per_atom": null, "magnetic_order_without_4f_moments": "antiferromagnetic"}, "notes_on_the_results": {"notes": ["In 10²¹ V/m², Vzz comes out as +6.66 (asymmetry 0.04) at Er1, −12.7 (asymmetry 0.21) at Er2 and +16.1 (asymmetry 0.23) at Er3. That isn't given as a value, since the 4f electrons are frozen as a round shell, which leaves out their own gradient.", "The remaining notes are on the crystal's structure and ground state.", "Learned potentials relaxed some other structures of this formula and put them higher, and DFT didn't calculate them, so one may still be lower.", "Only some starts reach its moments, and DFT often gives such a metal moments that the real one lacks, so this one's may not be real.", "We don't give the energy above the hull, which is in doubt."]}, "run_times": {"this_property": ["Our DFT code, r²SCAN single point with electric field gradients (20 atoms, 384 k-points, spin-polarised): 22 min on 4 vCPUs (Intel Xeon).", "Our DFT code, r²SCAN single point with electric field gradients on a coarser k-mesh as a check (20 atoms, 180 k-points, spin-polarised): 17 min on 4 vCPUs (Intel Xeon).", "Together these used 2.6 vCPU-hours."]}}